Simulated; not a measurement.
{"formula": "S", "space_group": "R-3", "property": "the elastic constants, and the bulk, shear and Young's moduli, in a hybrid", "method": {"name": "small strains in a hybrid, starting from the crystal as relaxed in r²SCAN0", "program": "dft", "run_in": "r²SCAN0", "as_run": ["The DFT code strained the relaxed crystal in r²SCAN0. Its stresses are corrected for a coarse k-mesh by runs of r²SCAN."], "by_quantity": ["bulk modulus: r²SCAN0, Hill's mean"], "in_general": "The crystal is strained slightly along each independent direction, in the hybrid that relaxed it and its own magnetic order. Each cell's atoms are relaxed on a coarse k-mesh, and r²SCAN's change of stress on a fine one corrects for that, except in a magnetic or correlated insulator, or where a strain nearly closes r²SCAN's gap. The moduli are Hill's means at 0 K. The DFT code relaxes the crystal and each strained cell's atoms, and gives the stresses. Our own scripts combine them and fit the constants."}, "notes": ["The DFT code strained the relaxed crystal in r²SCAN0. Its stresses are corrected for a coarse k-mesh by runs of r²SCAN."], "values": {"bulk_modulus_in_GPa": 7, "shear_modulus_in_GPa": 5, "Young's_modulus_in_GPa": 11}, "structure": {"cell": {"a": 10.963, "c": 4.461}, "sites": [["S", "18f", 0.0427, 0.186, 0.0988]], "relaxed_in": "r²SCAN0", "starting_structure": "a measured one from the Crystallography Open Database"}, "notes_on_the_results": {"notes": ["Elastic constants in GPa (atoms relaxed under strains of about 1%, x along a and y in the plane of a and b): C₁₁ = 17.9, C₁₂ = 4.3, C₁₃ = 3.2, C₃₃ = 7.2, C₄₄ = 4.2, C₁₄ = 1.8, C₁₅ = −1.8.", "A polycrystal, by Hill's mean: bulk modulus 6.5 GPa, shear modulus 4.5 GPa, Young's modulus 11.1 GPa, Poisson's ratio 0.22.", "Held at the hybrid's lattice and not its own, and with its atoms relaxed, r²SCAN gives a bulk modulus of 6.5 GPa and a shear modulus of 4.5 GPa."]}, "run_times": {"this_calculation": ["r²SCAN relaxation in a fixed cell for the elastic constants (6 atoms, 135 k-points, 5 steps): 20 s on 4 vCPUs (Intel Xeon).", "r²SCAN relaxation in a fixed cell for the elastic constants, 4 runs (6 atoms, 135 k-points, 6 steps): 7 to 9 s each on 16 vCPUs, summing to 33 s.", "r²SCAN0 relaxation in a fixed cell for the elastic constants, 4 runs (6 atoms, 54 k-points): from 9 s (2 steps) to 16 s (3 steps) on 16 vCPUs, summing to 55 s.", "r²SCAN single point for the elastic constants, 8 runs (6 atoms): from 5 s (54 k-points) to 8 s (135 k-points) on 4 vCPUs (Intel Xeon), summing to 52 s.", "Together these used 28 vCPU-minutes."]}}